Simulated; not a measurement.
{"fragment": "CCHC(C)CH(C)O", "formula": "C6H2O", "face": "Ru(10-11)", "about": "Part of a network of reactions for the thermal atomic layer deposition of Ru on itself. The slab was cut from the crystal at rev-vdW-DF2's lattice (a = 2.711, c = 4.276 Å), and is 6.5 Å thick, with its lowest 50% of atoms held. In rev-vdW-DF2 its surface energy is 10% above that of the lowest face that was tried, (0001). In rev-vdW-DF2's tests of this slab with Cl, CO and an adatom, a finer k-mesh than the energies' moved an energy of adsorption by up to 0.02 eV (1.0%), a wider cell (where the site was the same) by 0.008 eV (0.4%), and more held layers by 0.09 eV (4.8%), where the percentages are of those energies' mean size.", "method": "Plane-wave PAW DFT. rev-vdW-DF2 made the structures and vibrations, from starts that learned potentials proposed, and r²SCAN+rVV10, optB88-vdW and RPBE are single points on those structures. optB88-vdW is close kin to rev-vdW-DF2, so their agreement shows little, and RPBE has no dispersion, so it binds large fragments too weakly. A star marks what is adsorbed. Each fragment is alone in its cell on a clean face, where a film that grows is crowded and rough. Energies are electronic, with no zero-point energy unless they say so. The slab is Ru56, with its lowest 28 atoms held, in a cell of 0.93 nm² by 22.5 Å, with a dipole correction. Its k-mesh is 2×2 shifted for structures and 3×3 for energies, which are extrapolated from a Gaussian smearing of 0.2 eV. Each energy had a search for lower electronic states. rev-vdW-DF2's also tested for a magnet, and the other methods have spin only where it found one. Free molecules and solids were relaxed in rev-vdW-DF2 too, in cells and meshes of their own, and each method has one cutoff for them and the slab. Atoms count as bonded within 1.22 times the sum of their covalent radii plus 0.1 Å, and hollows of different stacking aren't told apart. Wavenumbers are with the slab held still, so by the reduced mass the stretch of a bond to one of its atoms is too low, by up to about half where that atom is much the lighter.", "search": "The learned potential PET-MAD relaxed 112 starts, which were made by docking it at random sites. It then tried 96 changes to the lowest. Another learned potential relaxed 144 more starts. DFT relaxed 4 of the proposed structures.", "known_errors": ["Against 9 binding energies of H, O and small molecules on Ru, Rh and Ir, derived from measurements, the mean absolute error was 0.33 eV (29% of the mean size) in rev-vdW-DF2, 0.49 (43%) in r²SCAN+rVV10, 0.33 (29%) in optB88-vdW and 0.29 (25%) in RPBE. In rev-vdW-DF2, all of them were too strong. RPBE's error is mostly that of NH₃ and two alkanes, which it binds too weakly or not at all. In rev-vdW-DF2, 7 differences between them of over 0.2 eV (0.61 on average) were 25% off, and 100% had the right sign. So rev-vdW-DF2 missed our pass mark (0.2 eV and 25%, with differences under 50% off and 85% right in sign). Trends between faces are barely tested. No measured case had a halogen, a precursor or a large ligand, or was on Mo or a compound.", "A random 75 early fragments were searched again, about three times as hard and from another seed. In rev-vdW-DF2 that found a state over 0.1 eV lower (3% of a mean formation energy) in 6 of them, by at most 0.8 eV. The larger ones among them had had about 50 to 65 starts on PET-MAD, where later ones have 112."], "first_starts_that_became_something_else_on_PET-MAD": {"CCHC(C)CHO* + C*": 9, "CCHC(C)C(C)O* + H*": 8, "cyclo[C(C)CH(O)CCCH]*": 7, "cyclo[CCH(C(C)(CHC))O]*": 5, "others": 14}, "formation_energy_eV": {"reaction": "6 CH4(g) + H2O(g) → CCHC(C)CH(C)O* + 12 H2(g)", "rev-vdW-DF2": 6.12, "r²SCAN+rVV10": 6.88, "optB88-vdW": 6.44, "RPBE": 8.71, "range": "2.59 eV, 37% of their mean size (0.76 eV without RPBE)", "signs": "agree"}, "in_rev-vdW-DF2": {"bonded": "C to 3 Ru; C to 1 Ru (×2); C to 4 Ru (×2); O to 2 Ru", "bonds_to_the_slab_Å": {"C1–Ru(s)": [2.0, 2.06, 2.08], "C2–Ru(s)": [2.27], "C4–Ru(s)": [2.19], "C5–Ru(s)": [2.11, 2.13, 2.18, 2.23], "C8–Ru(s)": [2.06, 2.11, 2.14, 2.28], "O9–Ru(s)": [2.12, 2.26]}, "own_bonds_Å": {"C1–C2": 1.44, "C2–H3": 1.1, "C2–C4": 1.48, "C4–C5": 1.47, "C4–C6": 1.56, "C6–H7": 1.11, "C6–C8": 1.54, "C6–O9": 1.49}, "bader_charge_e": -2.06, "bader_charges_e": {"C1": -0.48, "C2": -0.08, "H3": 0.07, "C4": -0.08, "C5": -0.52, "C6": 0.43, "H7": 0.05, "C8": -0.56, "O9": -0.9}, "work_function_eV": {"clean": 5.2, "with_it": 4.92}, "d_band_centre_of_the_bonded_atoms_when_clean_eV": -1.38, "largest_move_of_a_slab_atom_Å": 0.15, "wavenumbers_cm-1": "200 247 311 323 356 374 395 434 473 521 538 558 561 600 686 753 785 821 946 1038 1103 1121 1185 1195 1273 2901 3033", "poses_and_their_eV_above_it_on_the_structures_mesh": [["C to 3 Ru; C to 1 Ru (×2); C to 4 Ru (×2); O to 2 Ru", 0.0], ["C to 3 Ru (×2); C to 1 Ru (×2); C to 4 Ru; O to 2 Ru", 0.09], ["C to 3 Ru (×2); C to 1 Ru (×2); C to 4 Ru; O to 1 Ru", 0.22]], "structure_Å": "C1 0.00 0.00 1.28; C2 -0.12 -1.23 2.01; H3 0.52 -1.50 2.85; C4 -1.33 -2.03 1.70; C5 -2.37 -1.36 0.91; C6 -1.52 -3.55 1.99; H7 -1.78 -3.81 3.04; C8 -2.50 -4.00 0.89; O9 -0.32 -4.37 1.67; Ru(s) -1.25 0.09 -0.28; Ru(s) 0.96 1.41 0.14; Ru(s) 1.03 -1.33 0.05; Ru(s) -1.25 -2.60 -0.41; Ru(s) -3.88 0.05 0.05; Ru(s) -3.82 -2.64 0.07; Ru(s) -1.21 -5.33 -0.17; Ru(s) -3.89 -5.37 0.08; Ru(s) 1.00 -3.98 0.06"}, "run_times": ["a search for a fragment's poses with the learned potential PET-MAD (65 atoms): 413 s on 16 vCPUs (Intel Xeon).", "relaxations with a learned potential, and not DFT (65 atoms): 28 s on one shared H100.", "rev-vdW-DF2 relaxation of a slab, 5 runs (56 to 65 atoms): 27 to 75 s each on 16 vCPUs (AMD EPYC).", "rev-vdW-DF2 single point on a slab, with a search for lower electronic states, 4 runs (56 to 65 atoms): 19 to 486 s each on 16 vCPUs (AMD EPYC, Intel Xeon).", "r²SCAN+rVV10 single point on a slab, with a search for lower electronic states, 2 runs (56 to 65 atoms): 134 to 193 s each on 16 vCPUs (AMD EPYC, Intel Xeon).", "optB88-vdW single point on a slab, with a search for lower electronic states, 2 runs (56 to 65 atoms): 45 to 83 s each on 16 vCPUs (AMD EPYC, Intel Xeon).", "RPBE single point on a slab, with a search for lower electronic states, 2 runs (56 to 65 atoms): 37 to 65 s each on 16 vCPUs (AMD EPYC, Intel Xeon).", "rev-vdW-DF2 force constants of an adsorbate by finite differences in the DFT code, 2 runs (65 atoms): 306 to 343 s each on 16 vCPUs (AMD EPYC, Intel Xeon)."]}